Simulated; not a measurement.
{"formula": "Mo6Co7", "space_group": "R-3m", "property": "magnetic ground state among collinear orders", "method": {"name": "r²SCAN", "program": "dft", "known_error": "On metals of V to Ni other than oxides and halides in our tests, it told rightly whether a magnet has a net moment or is an antiferromagnet in 82 of 96, made strong magnets' net moments 14% too large on average, and gave moments to 13 of 22 that have no magnetic order."}, "notes": ["The moments are spins alone, and a site's is that within a sphere whose radius is about 0.4 of its atom's shortest bond.", "A label such as Mo1 counts that element's sites, in the structure's order.", "Moments that are too large can reverse the polarisation's sign, as they do in iron.", "r²SCAN puts the magnetic metals Cr, Fe and Co too low in energy beside many of their compounds, so one that has been made can seem unstable, most of all where that element is among its competing phases.", "In our tests r²SCAN made most magnetic metals' net moments too large, a few by over half. A weak moment can be several times too large, and even a large one may not be real."], "caution": "Some of these results are doubtful; see the notes after them.", "values": {"magnetic_order": "ferromagnetic", "kind_of_order_is_decided_in_this_method": false, "net_moment_μB_per_formula_unit": 11.6, "magnetisation_T": 0.81, "site_moments_μB": {"Mo1": 0.13, "Mo2": 0.21, "Mo3": -0.1, "Co1": 1.91, "Co2": 1.67}, "spin_polarisation_at_fermi_level_percent": -13, "list_of_orders": [{"order": "parallel spins", "energy_meV_per_magnetic_atom": 0}, {"order": "spins opposed in none of the Co2–Co2 pairs at 2.36 Å and all at 4.65 Å", "energy_meV_per_magnetic_atom": 3.7}, {"order": "spins opposed in 1/3 of the Co2–Co2 pairs at 2.36 Å and 1/3 at 4.65 Å", "energy_meV_per_magnetic_atom": 24}, {"order": "spins opposed in 2/3 of the Co2–Co2 pairs at 2.36 Å and none at 4.65 Å", "energy_meV_per_magnetic_atom": 42}]}, "structure": {"cell": {"a": 4.756, "c": 25.549}, "sites": [["Mo", "6c", 0, 0, 0.1666], ["Mo", "6c", 0, 0, 0.3479], ["Mo", "6c", 0, 0, 0.4529], ["Co", "3a", 0, 0, 0], ["Co", "18h", 0.1681, 0.8319, 0.9243]], "relaxed_in": "r²SCAN", "starting_structure": "a measured one from the Crystallography Open Database"}, "ground_state": {"method": "r²SCAN", "program": "dft", "energy_above_hull_meV_per_atom": 83}, "notes_on_the_results": {"notes": ["By their coarse meshes of k-points, the list's energies can be several meV off.", "The polarisation is averaged over about 0.1 eV, and is negative since it favours the minority spin.", "The magnetic order is undecided, since the lowest states are too close to rank with confidence. One of them has opposed spins and no net moment, and the values are for another.", "This is the lowest state found from 21 collinear starts. The list's distances and energies, per Co, are from rougher runs with fewer k-points, on the structure relaxed from parallel spins. With the two compared states relaxed and with the full k-points, the best other state lies 3.2 meV per Co higher. The list leaves out further states, from +49 up."]}}